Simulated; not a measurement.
{"material": "amorphous Si₆₃Mg₂₇Al₁₀ oxide", "family": "silicate glasses and oxynitrides", "design": {"base": "Si", "second": "Mg", "second_percent": 27, "third": "Al", "third_percent": 10, "fourth": null, "fourth_percent": 0, "nitrogen": 0}, "nominal_atomic_percent": {"Al": 3.73, "Mg": 10.07, "O": 62.69, "Si": 23.51}, "method": "One cell of this glass, which learned potentials quenched from the melt and DFT then relaxed. One cell's values scatter about the glass's. Springs kept the hot anions from pairing. So fast a quench leaves more disorder than a real glass has, and the composition may really crystallise or unmix. VASP then calculated the cells in r²SCAN+rVV10 at one k-point, without spin. A cell counts as relaxed if no force is over 0.15 eV/Å. A learned potential proposes how the ions follow a strain or a field, and directions in which it slides are pinned. That can leave one cell's modulus a fifth too high. The moduli are Voigt's averages, an upper bound. Neighbours are counted within 1.32 times the cation's usual distance to its three nearest anions, and their means are over the cations. The mean bond length averages each kind of bond's median. The formation energy is from the elements' crystals and molecules, whose runs had their own cutoff and k-meshes, with no correction. The electrons' responses are plain r²SCAN's. The spectrum is of independent electrons on a finer mesh, with the empty bands raised by HSE06's shift. Tauc's line is fitted where α is 30,000 to 200,000 per cm, and no gap is given where it ends well below the cells' lowest transitions. The index is at 633 nm, from ε∞ in a finite field, with that spectrum's dispersion.", "check_against_measurements": {"summary": "Against measurements on dense films and bulk glasses of oxides and oxynitrides, this method's mean error, and its root-mean-square error in a change, were: density 1% low and 5% (45 cases); Young's modulus 18% low and 21% (29 cases); index 1% high and 3% (34 cases); dielectric constant κ 3% low and 37% (76 cases); Tauc gap 13% low and 23% (31 cases, and 1 with no value). Over amorphous materials of all sorts, they were 1% high and 2% for 50 bond lengths, and 1% high and 13% for 53 coordination numbers. No formation energy or thermal conductivity was compared.", "properties": {"density": {"bar": "met", "least_change_taken_as_resolved": "12%"}, "Young's modulus": {"bar": "missed, with an error in a change of 21% (23% among films), against a bar of 11% and 64% for predicting no change", "least_change_taken_as_resolved": "26%"}, "refractive index": {"bar": "missed, with an error in a change of 4.1% among films, against a bar of 3.5% and 19% for predicting no change", "least_change_taken_as_resolved": "7%"}, "dielectric constant κ": {"bar": "missed, with an error in a change of 37% (45% among films), against a bar of 15% and 90% for predicting no change", "least_change_taken_as_resolved": "57%"}, "Tauc gap": {"bar": "missed, with an error in a change of 23%, against a bar of 9% and 39% for predicting no change", "least_change_taken_as_resolved": "26%"}, "mean bond length": {"bar": "missed, with an error in a change of 2.7% among films, against a bar of 2% and 22% for predicting no change", "least_change_taken_as_resolved": "4%"}, "mean coordination number": {"bar": "missed, with an error in a change of 13% (15% among films), against a bar of 10% and 69% for predicting no change", "least_change_taken_as_resolved": "17%"}}}, "atoms_in_the_cell": {"Al": 4, "Mg": 10, "O": 64, "Si": 24}, "density_g_per_cm3": 2.577, "youngs_modulus_gpa": 82.182, "mean_coordination": 4.184, "mean_bond_length_angstrom": 1.747, "formation_energy_ev_per_atom": -2.976, "static_dielectric_constant": 5.654, "refractive_index": 1.546, "tauc_gap_ev": 6.572, "bulk_modulus_gpa": 63.275, "shear_modulus_gpa": 32.014, "electronic_dielectric_constant": 2.36, "hse06_gap_between_levels_at_gamma_ev": 5.81, "failures": [], "structure_from_the_learned_potential": {"cubic_cell_side_angstrom": 10.978, "positions_angstrom": {"Al": [[8.597, 3.289, 8.558], [6.297, 7.77, 7.211], [3.674, 8.326, 1.392], [6.446, 1.943, 7.494]], "Mg": [[0.43, 9.528, 1.631], [10.618, 5.122, 9.675], [6.856, 1.597, 10.516], [10.348, 7.091, 0.576], [8.2, 10.623, 4.731], [0.614, 8.983, 4.986], [4.243, 4.319, 6.163], [9.264, 0.986, 1.689], [6.378, 5.321, 8.627], [2.664, 6.912, 5.964]], "O": [[9.429, 3.705, 4.38], [4.656, 9.741, 4.782], [1.359, 7.19, 4.51], [3.358, 10.705, 9.747], [9.671, 8.934, 0.892], [9.84, 5.19, 0.513], [4.625, 9.417, 2.341], [2.215, 2.077, 7.643], [0.481, 10.348, 3.446], [0.95, 2.291, 3.322], [2.791, 5.931, 9.936], [1.132, 0.928, 5.443], [7.0, 3.055, 3.943], [3.172, 6.897, 2.52], [0.628, 7.294, 2.021], [0.799, 10.145, 9.896], [0.596, 3.941, 5.545], [5.869, 2.752, 0.75], [7.073, 1.083, 5.894], [9.488, 10.474, 7.322], [7.886, 1.291, 8.571], [9.406, 7.688, 7.585], [7.213, 6.264, 6.978], [7.288, 4.963, 0.99], [7.92, 0.12, 0.63], [9.465, 3.062, 7.029], [1.565, 1.679, 10.241], [6.899, 3.505, 8.187], [4.693, 7.753, 6.434], [2.429, 9.017, 6.016], [1.567, 4.876, 3.211], [3.262, 3.392, 9.59], [8.65, 9.804, 9.561], [7.064, 9.571, 3.619], [5.285, 1.198, 3.865], [0.632, 3.76, 8.945], [6.166, 7.436, 8.96], [9.649, 5.57, 6.124], [0.391, 6.883, 9.851], [4.481, 5.084, 7.955], [2.802, 0.413, 3.385], [2.504, 8.346, 9.082], [5.557, 7.302, 3.536], [4.972, 4.98, 2.204], [1.757, 6.362, 7.521], [10.159, 1.059, 9.433], [9.641, 9.139, 5.278], [4.601, 10.028, 7.507], [5.787, 9.896, 9.828], [8.86, 3.021, 1.919], [8.86, 1.157, 3.6], [7.359, 9.047, 6.66], [8.911, 5.215, 8.646], [8.552, 3.145, 10.37], [5.215, 4.967, 10.427], [2.763, 3.045, 5.115], [3.927, 5.599, 4.717], [4.681, 7.78, 0.129], [2.28, 9.154, 0.713], [3.631, 0.734, 5.846], [10.966, 0.475, 0.997], [5.408, 2.811, 6.109], [5.359, 1.241, 8.744], [7.243, 8.406, 0.282]], "Si": [[1.238, 0.735, 3.803], [0.377, 0.643, 10.432], [1.791, 6.865, 9.021], [5.775, 4.32, 0.896], [8.527, 2.734, 3.517], [8.987, 9.018, 6.742], [1.429, 3.602, 4.209], [4.073, 0.29, 4.34], [9.033, 0.144, 8.716], [2.376, 1.73, 6.119], [3.977, 9.205, 6.29], [3.877, 4.862, 9.447], [1.542, 6.534, 3.071], [2.279, 9.557, 10.088], [8.649, 4.136, 0.685], [5.666, 8.933, 3.457], [4.747, 10.755, 8.94], [9.991, 4.014, 5.867], [1.848, 2.787, 9.099], [8.81, 6.194, 7.333], [5.935, 8.332, 10.301], [8.367, 9.587, 0.182], [4.494, 6.086, 3.29], [6.191, 2.05, 4.914]]}}, "structure_relaxed_by_dft": {"cubic_cell_side_angstrom": 10.97, "positions_angstrom": {"Al": [[8.586, 3.28, 8.553], [6.283, 7.758, 7.204], [3.667, 8.326, 1.393], [6.438, 1.946, 7.485]], "Mg": [[0.432, 9.502, 1.643], [10.608, 5.117, 9.668], [6.834, 1.588, 10.517], [10.342, 7.082, 0.582], [8.212, 10.615, 4.732], [0.609, 8.971, 4.987], [4.246, 4.323, 6.159], [9.26, 0.982, 1.694], [6.382, 5.316, 8.624], [2.653, 6.91, 5.963]], "O": [[9.433, 3.707, 4.377], [4.658, 9.726, 4.774], [1.357, 7.186, 4.509], [3.35, 10.708, 9.732], [9.666, 8.928, 0.895], [9.835, 5.186, 0.511], [4.627, 9.419, 2.335], [2.222, 2.061, 7.641], [0.469, 10.33, 3.447], [0.945, 2.29, 3.315], [2.789, 5.929, 9.935], [1.126, 0.929, 5.439], [6.999, 3.056, 3.94], [3.171, 6.905, 2.526], [0.637, 7.306, 2.014], [0.796, 10.146, 9.866], [0.609, 3.937, 5.547], [5.871, 2.75, 0.757], [7.07, 1.077, 5.89], [9.486, 10.468, 7.316], [7.874, 1.293, 8.564], [9.394, 7.684, 7.594], [7.206, 6.257, 6.968], [7.281, 4.963, 0.99], [7.912, 0.122, 0.634], [9.458, 3.056, 7.027], [1.56, 1.688, 10.238], [6.893, 3.506, 8.175], [4.682, 7.741, 6.427], [2.423, 9.019, 6.005], [1.569, 4.877, 3.204], [3.264, 3.393, 9.574], [8.641, 9.799, 9.554], [7.07, 9.571, 3.618], [5.287, 1.189, 3.85], [0.632, 3.761, 8.922], [6.163, 7.427, 8.955], [9.65, 5.566, 6.126], [0.39, 6.88, 9.85], [4.486, 5.093, 7.947], [2.789, 0.402, 3.381], [2.51, 8.34, 9.073], [5.557, 7.3, 3.532], [4.963, 4.981, 2.201], [1.743, 6.357, 7.516], [10.142, 1.064, 9.434], [9.627, 9.122, 5.275], [4.608, 10.017, 7.498], [5.776, 9.887, 9.823], [8.856, 3.02, 1.918], [8.863, 1.157, 3.603], [7.347, 9.041, 6.667], [8.896, 5.213, 8.648], [8.545, 3.143, 10.362], [5.216, 4.965, 10.419], [2.769, 3.039, 5.106], [3.918, 5.6, 4.716], [4.675, 7.767, 0.138], [2.278, 9.154, 0.708], [3.632, 0.725, 5.835], [10.958, 0.464, 0.999], [5.403, 2.808, 6.101], [5.354, 1.244, 8.736], [7.241, 8.393, 0.281]], "Si": [[1.226, 0.73, 3.797], [0.375, 0.646, 10.425], [1.789, 6.862, 9.017], [5.768, 4.319, 0.899], [8.529, 2.736, 3.517], [8.976, 9.011, 6.743], [1.435, 3.599, 4.202], [4.07, 0.282, 4.324], [9.023, 0.15, 8.708], [2.378, 1.724, 6.113], [3.973, 9.2, 6.282], [3.879, 4.864, 9.437], [1.544, 6.535, 3.068], [2.275, 9.556, 10.074], [8.642, 4.133, 0.687], [5.671, 8.932, 3.452], [4.741, 10.75, 8.929], [9.995, 4.01, 5.868], [1.849, 2.785, 9.086], [8.801, 6.191, 7.33], [5.927, 8.321, 10.297], [8.361, 9.579, 0.184], [4.492, 6.086, 3.29], [6.187, 2.043, 4.905]]}}, "run_times": ["melt and quench on the learned potential PET-MAD-S 1.6 (with VASP's single points, to correct its pressure), 6 runs (99 to 102 atoms): 6,797 to 7,326 s each on 4 vCPUs (AMD EPYC).", "r²SCAN+rVV10 relaxation in VASP, 6 runs (99 to 102 atoms): 321 to 586 s each on 16 vCPUs (AMD EPYC).", "r²SCAN response to a field in VASP, 4 runs (99 to 102 atoms): 1,096 to 1,460 s each on 16 vCPUs (AMD EPYC, Intel Xeon).", "r²SCAN response to a field in VASP (again, by damped steps, as the Born charges had missed their sum rule) (99 atoms): 893 s on 16 vCPUs (Intel Xeon).", "r²SCAN+rVV10 force constants in VASP, 4 runs (99 to 102 atoms): 411 to 900 s each on 16 vCPUs (AMD EPYC).", "r²SCAN+rVV10 elastic constants in VASP, 6 runs (99 to 102 atoms): 568 to 1,027 s each on 16 vCPUs (AMD EPYC, Intel Xeon).", "HSE06 levels in VASP, 4 runs (99 to 102 atoms): 145 to 388 s each on 16 vCPUs (AMD EPYC).", "r²SCAN optical spectrum in VASP, 4 runs (99 to 102 atoms): 323 to 569 s each on 16 vCPUs (AMD EPYC, Intel Xeon)."]}